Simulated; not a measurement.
{"formula": "La3Ni2Zn4", "space_group": "C2/m", "property": "electric field gradients and quadrupole couplings", "method": {"name": "r²SCAN", "program": "our DFT code", "known_error": "In our tests on 74 crystals, 83 quadrupole couplings of various elements lay typically 10% from the measured ones, and within 25% four times in five, though small ones can be far off."}, "notes": ["The gradients are for atoms at rest. Vzz is the tensor's principal value of largest size. A coupling is the size of eQVzz/h, for the isotope's tabulated quadrupole moment Q (Stone, IAEA, INDC(NDS)-0833, 2021). A site's number counts its element's sites in the structure's order.", "The gradient at Ni is less sure than the known error says. In our repeats of gradients over 0.3 × 10²¹ V/m² that passed our other checks, our DFT code's and VASP's sizes differed by over a quarter at 17 of 48 sites of Ni and 12 of 44 of Ir, against 4% of all others."], "caution": "Some of these results are doubtful; see the notes after them.", "structure": {"cell": {"a": 11.174, "b": 4.316, "c": 8.473, "beta": 109.17}, "sites": [["La", "2a", 0, 0, 0], ["La", "4i", 0.3243, 0, 0.3475], ["Ni", "4i", 0.3933, 0, 0.7281], ["Zn", "4i", 0.0457, 0, 0.3756], ["Zn", "4i", 0.2803, 0, 0.9404]], "relaxed_in": "r²SCAN", "starting_structure": "a calculated one from the Alexandria database"}, "values": {"sites": {"La1": {"Vzz_1e21_V_per_m2": -2.11, "asymmetry": 0.11, "Vzz_axis": "at 71° to its shortest bond (to Zn)", "isotope": "139La", "quadrupole_coupling_size_MHz": 10.5, "highest_NQR_line_MHz": 2.25}, "La2": {"Vzz_1e21_V_per_m2": -3.65, "asymmetry": 0.1, "Vzz_axis": "at 86° to its shortest bond (to Ni)", "isotope": "139La", "quadrupole_coupling_size_MHz": 18.2, "highest_NQR_line_MHz": 3.89}, "Ni": {"Vzz_1e21_V_per_m2": 6.0, "asymmetry": 0.35, "isotope": "61Ni", "quadrupole_coupling_size_MHz": 23.5, "highest_NQR_line_MHz": 12.0}, "Zn1": {"Vzz_1e21_V_per_m2": 8.18, "asymmetry": 0.23, "isotope": "67Zn", "quadrupole_coupling_size_MHz": 24.1, "highest_NQR_line_MHz": 7.17}, "Zn2": {"Vzz_1e21_V_per_m2": 8.2, "asymmetry": 0.34, "isotope": "67Zn", "quadrupole_coupling_size_MHz": 24.2, "highest_NQR_line_MHz": 7.09}}}, "ground_state": {"method": "r²SCAN", "program": "our DFT code", "energy_above_hull_meV_per_atom": 36, "magnetic_order": "none"}, "notes_on_the_results": {"notes": ["At Ni, Zn1 and Zn2, a coarser mesh of k-points may change the gradient by up to a quarter, or by 0.04 × 10²¹ V/m² where it is small."]}, "run_times": {"this_property": ["Our DFT code, r²SCAN single point with electric field gradients, 2 runs (9 atoms): 28 s (960 k-points) and 66 s (2,304 k-points) on 16 vCPUs (AMD EPYC)."]}}